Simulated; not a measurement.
{"formula": "LaPd6Sn4", "space_group": "P-6m2", "property": "optical response and colour of a metal", "method": {"name": "r²SCAN", "program": "dft", "known_error": "In our tests on 21 metals, its reflectance near 633 nm missed the measured one by 4 percentage points in the median, but by 19 to 28 in copper, TiN and AuAl₂, and in an earlier test by 38 in VN."}, "notes": ["The spectrum is that of independent particles, without local fields or spin–orbit coupling. The free electrons' damping isn't calculated, but taken as 0.1 eV. The transitions between bands are smeared by 0.1 eV, and their lifetimes, which would smooth peaks and dips, are left out.", "A reflectance is a flat surface's at normal incidence, and the colour is that of its mirror reflection in daylight. They and ε are means over polarisations. The film is free-standing and has that mean ε, and the sunlight is AM1.5G. The sphere is far smaller than the wavelength, and a value for a range is a mean over photon energy.", "r²SCAN misplaces the f levels of La, so the transitions from or to them are unreliable.", "The lowest plasmon is taken as the first energy at which ε₁ rises through zero with an ε₂ under 2, or under 5 if that zero is sharp. The strongest peak of energy loss can lie far higher. Over 8 eV ε₁ often grazes zero, so the plasmon can be many eV wide, and another zero could have counted. Its energy hasn't been tested against measurement."], "structure": {"cell": {"a": 7.632, "c": 4.26}, "sites": [["La", "1a", 0, 0, 0], ["Pd", "3j", 0.5375, 0.4625, 0], ["Pd", "3k", 0.2038, 0.7962, 0.5], ["Sn", "1c", "1/3", "2/3", 0], ["Sn", "3k", 0.8058, 0.1942, 0.5]], "relaxed_in": "r²SCAN", "starting_structure": "a calculated one from the Alexandria database"}, "values": {"unscreened_plasma_energy_of_free_electrons_eV": 3.53, "least_unscreened_plasma_energy_over_polarisations_eV": 3.27, "polarisation_of_plasmon_and_onset": "along c", "lowest_plasmon_eV": 12.92, "interband_onset_eV": null, "reflectance_percent": {"450 nm": 46, "550 nm": 52, "633 nm": 52, "650 nm": 51}, "permittivity_at_633_nm": {"ε1": -0.76, "ε2": 18}, "interband_ε2": {"0.5 eV": 97, "0.75 eV": 53, "1 eV": 34, "1.25 eV": 25, "1.5 eV": 17, "2 eV": 17, "3 eV": 10, "5 eV": 7.1}, "plasmonic_quality_−ε1/ε2_at_633_nm": 0.04, "colour_CIELAB": {"L*": 77, "a*": -1, "b*": 5, "C*": 5}, "sunlight_absorbed_by_an_opaque_piece_percent": 42, "daylight_through_a_10_nm_film_percent": 29, "width_of_hyperbolic_range_eV": 0.0, "absorption_of_a_small_sphere_in_water_um2_per_um3": {"400 to 700 nm": 20, "700 to 1350 nm": 6.5}, "mean_interband_ε2_from_800_to_2500_nm": 40}, "ground_state": {"method": "r²SCAN", "program": "dft", "energy_above_hull_meV_per_atom": 15, "magnetic_order": "none"}, "notes_on_the_results": {"notes": ["The free electrons' plasma energy is 3.53 eV (3.3 across c and 4.0 along c). The plasmon is given for light polarised along c, where the crystal conducts best. That polarisation's ε₁ first rises through zero at 2.00 eV, but with an ε₂ of 11 that is too damped to count as a plasmon. The lowest zero that is sharp, or has little loss, is the plasmon at 12.92 eV.", "For light polarised along c, the ε₂ of the transitions between bands is already over 1 at 0.3 eV, the lowest energy that is looked at, so no onset is given. A clear window, in which it stays under 1 just above the plasmon, is looked for only where the plasmon lies under 5 eV.", "At 633 nm, depending on the polarisation, it reflects 55% across c and 45% along c, a contrast of 10 points.", "The absorption of a small sphere of it in water has no strong, clear peak between 0.5 and 5 eV, but rises to 65 μm² per μm³ by 5 eV. The sphere's plasmon needs ε₁ near −3.5 and a small ε₂.", "From 3.01 eV to 3.94 eV, ε₁ is negative for one polarisation and positive for another, and that is the widest of several such stretches. But to count as hyperbolic it has to be larger in size than ε₂ in both, and no such range is 0.05 eV wide. Within that stretch it comes nearest at 3.81 eV, where ε is −0.36 + 9.1i across c and 0.46 + 11i along c."]}, "run_times": {"this_property": ["r²SCAN single point with independent-particle optics (11 atoms, 360 k-points, 196 bands, k·p interpolation between the k-points): 3.3 min on 4 vCPUs (AMD EPYC)."]}}